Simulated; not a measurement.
{"formula": "ErYO2Br2", "space_group": "P4mm", "property": "relaxed structure and formation energy", "method": {"name": "r²SCAN+rVV10", "program": "our DFT code", "known_error": "On layered crystals in our tests, it missed measured formation enthalpies by 0.08 eV per atom and volumes by 1.9% on average. Its competing phases and elements may have used any of our builds. Put on one zero, their energies agreed within 0.13 meV per atom in nine of ten, but about one magnetic run in fifty ended in another state."}, "notes": ["A learned potential took the relaxation's first steps, and DFT finished it. No distortion of lower symmetry was looked for, except any that an order of spins or orbitals brings, so the crystal may be unstable against one.", "The hull is built from a list of measured and predicted phases of these elements, in the same method. Most of those were relaxed by a learned potential and then loosely by DFT, which in a few left the potential's cell as it was.", "A label such as Br1 counts that element's sites, in the structure's order.", "Our list of phases has no other structure of this formula, so none was compared.", "Er is calculated as trivalent, with its 4f electrons held in the core, so their moment and levels are left out. Its PAW file is pslibrary's, regenerated with an added f projector that was set by agreement with VASP.", "Holding 4f in the core leaves false steps in formation energy from one lanthanide to the next. In our tests against measurement, and relative to La₂O₃, the sesquioxides in plain r²SCAN are bound too weakly by 0.4 eV for each Pr, 0.25 for Nd and 0.1 for Sm, and too strongly by up to 0.1 for Tb to Er and 0.2 for Tm. Gd's and Lu's, with 4f in the valence, are 0.15 and 0.2 too weak on that scale. The steps are smaller in alloys. The energy above the hull mostly cancels these steps. A frozen 4f shell overstates the lanthanides' contraction. In our r²SCAN tests against measured cells, insulators' volumes were typically 2% too large with Pr or Nd and 1 to 2% too small with Dy to Tm, against 0.5% too large with Y, La or Lu.", "The gap in r²SCAN+rVV10 is usually too narrow, but the 4f levels that are left out, above all Pr's and Tb's, can really lie inside a wide gap, and make the real one narrower still."], "values": {"formation_energy_eV_per_atom": -3.291, "energy_above_hull_meV_per_atom": 1, "band_gap_eV": 4.85, "gap_is_direct": true, "least_direct_gap_eV": 4.85, "density_g_per_cm3": 6.24, "volume_Å3_per_atom": 19.86, "magnetic_order_without_4f_moments": "none", "dimensions_of_bonding": 2, "is_polar": true, "nearest_neighbours_Å": {"Er–O": 2.2, "Y–O": 2.22, "Er–Br": 3.14, "Y–Br": 3.14}, "neighbours": {"Er": "4 O at 2.20 Å and 4 Br at 3.14 Å [1 more Br at 3.87 Å]", "Y": "4 O at 2.22 Å and 4 Br at 3.14 Å [YO₄Br₄ square antiprism; 1 more Br at 3.87 Å]", "O": "2 Er at 2.20 Å and 2 Y at 2.22 Å", "Br1": "4 Y at 3.14 Å", "Br2": "4 Er at 3.14 Å"}, "shortest_distances_of_other_pairs_Å": {"Er–Y": 3.5, "Er–Er": 3.8, "Y–Y": 3.8}, "lowest_mixture_of_other_formulas": [{"formula": "ErOBr", "space_group": "P4/nmm", "share_of_atoms": 0.5, "formation_energy_eV_per_atom": -3.317, "structure_is_from": "the Materials Project"}, {"formula": "YOBr", "space_group": "P4/nmm", "share_of_atoms": 0.5, "formation_energy_eV_per_atom": -3.268, "structure_is_from": "the Materials Project"}], "energy_above_that_mixture_meV_per_atom": 1}, "structure": {"cell": {"a": 3.803, "c": 8.241}, "sites": [["Er", "1a", 0, 0, 0], ["Y", "1b", 0.5, 0.5, 0.2718], ["O", "2c", 0.5, 0, 0.1333], ["Br", "1a", 0, 0, 0.4693], ["Br", "1b", 0.5, 0.5, 0.8024]], "relaxed_in": "r²SCAN+rVV10", "before_relaxation": {"source": "a calculated one from the Open Quantum Materials Database", "space_group": "P4mm", "cell": {"a": 3.823, "c": 8.617}, "sites": [["Er", "1a", 0, 0, 0], ["Y", "1b", 0.5, 0.5, 0.2626], ["O", "2c", 0.5, 0, 0.1284], ["Br", "1a", 0, 0, 0.4548], ["Br", "1b", 0.5, 0.5, 0.8076]]}}, "notes_on_the_results": {"notes": ["Through its 4 O and 4 Br, Er shares faces with 4 Er, edges with 4 Y, and corners with 4 Er. Through its 4 O and 4 Br, Y shares faces with 4 Y, edges with 4 Er, and corners with 4 Y.", "The strongest bonds, judged by their lengths, form layers, and the shortest contact between those is Br–Br at 3.84 Å.", "The formation energy is relative to hcp Er (taken without spin, though weak 5d moments would lower that metal by about 20 meV per atom in r²SCAN with 4f frozen), hcp Y (ferromagnetic in r²SCAN+rVV10, unlike the real metal; the moments lower that metal by about 40 meV per Y atom), O₂ molecules and solid Br₂.", "No moments survive from a start with parallel spins.", "The band gap is direct, at Γ."]}, "run_times": {"relaxation_and_ground_state": ["The learned potential PET-OMat, first guess at the structure, which DFT may not use (6 atoms): 34 s on 4 vCPUs (AMD EPYC).", "Our DFT code, r²SCAN+rVV10 single point (6 atoms, 72 k-points, spin-polarised): 13 s on 4 vCPUs (Intel Xeon).", "Our DFT code, r²SCAN+rVV10 relaxation, 3 runs (6 atoms): from 8 s (72 k-points, 2 steps) to 17 s (72 k-points, 7 steps) on 4 vCPUs (Intel Xeon), summing to 37 s.", "Our DFT code, r²SCAN+rVV10 single point with band energies, 2 runs (6 atoms, 72 k-points): 7 s (bands at 10 k-points) and 13 s (bands at 69 k-points) on 4 vCPUs (Intel Xeon).", "Together these used 6.9 vCPU-minutes."]}}